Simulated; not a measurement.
{"what": "The passage of one Co atom through monolayer h-BN with a single B vacancy whose 3 rim atoms are replaced by O.", "series": ["Metals through monolayer h-BN with a single B vacancy whose 3 rim atoms are replaced by O (the metal changes)", "Co through openings in monolayer h-BN (the opening changes)"], "method": "Plane-wave PAW DFT in our DFT code, with a smooth cutoff about 540 eV, Gaussian smearing of 0.01 eV, a dipole correction and a search for lower electronic states at each minimum and top. Structures, and every value that names no other method, are from r²SCAN+rVV10 on Γ alone, at its own lattice constant. The values of HSE06+rVV10, rev-vdW-DF2, RPBE are single points at those structures, and not their own minima or saddles. HSE06's rVV10 has our DFT code's own fitted damping. RPBE has no dispersion. The periodic cell is neutral, with one guest, and the sheet free-standing, with no substrate, metal film or field. Energies are static, with no zero-point or thermal terms, and with collinear spin and no spin–orbit coupling.", "search": "The learned potential PET-MAD-S 1.6 proposed the structures: it dropped the atom on up to ten spots of each face (or of one, where they're alike) and put it at 16 random places in the sheet, all within 2.3 Å of the defect's middle, and relaxed 8 ways through, of which 1 had its minima relaxed in DFT. The minima and tops given here were then relaxed in r²SCAN+rVV10, with every atom free and the cell fixed, the tops by a climbing elastic band. The atom was also dropped into the widest channel in r²SCAN+rVV10 itself. The path is the lowest over all those hops, which may be joined through copies by symmetry. Hops that looked far lower than the highest weren't climbed. No path was tried on which the atom stays behind in place of one of the sheet's, so a lower route may exist.", "lab_check": "The barriers are unchecked, as we found no measured one for a metal's passage through a known opening. Against related measurements, mostly on supported sheets or bulk crystals, r²SCAN+rVV10 missed two of our marks. Taking a top under the free atom's energy plus 0.3 eV as passable, it gave 4 of 5 reported outcomes (3 of them inferred with DFT's help), but not the only one that was blocked, Au at bilayer silica. For K on graphene it gave a binding 46% (0.46 eV) stronger, and a height just over 7% lower, than those on graphite, against marks of 25% and 7%. It met our marks on 6 bond lengths in graphene's holes (1.2% off on average; 4 are EXAFS fits of N-doped carbon powders) and on adatoms' sites and magnetism (5 of 6 right, but not Co's site).", "known_errors": "The search can miss a lower path or minimum. A second one, with other random starts and twice the effort, moved 5 of 58 random cases' barriers by over 0.1 eV: one down by 0.4 eV (53%), and four up by 8 to 14%. Another learned potential led DFT to a barrier over 0.1 eV lower in 2 of 27 (by 4 to 5%), and to such a deeper minimum in 1 of 28 (by 7% of its binding). Cells about twice as large moved 10 barriers by 0.05 eV on average (1.5% of their mean, but 45% of the smallest), and their binding energies by up to 7%, though the cases that depend most on the k-mesh weren't among them. In 4 cases VASP, on the same structures, differed by up to 0.02 eV in the barrier (at most 8%) and up to 0.13 eV in the binding energy (29% of that one).", "definitions": "A minimum counts if the guest has pulled none of the sheet's atoms from its place and lies within 3.1 Å of the defect's axis, or else only where no other was found. A landing is the lowest such one that an atom dropped from that side relaxed into, which can lie within the sheet, or at which the proposed paths stopped at over 0.5 Å from the middle on that side, if the way from there has the same top. A barrier is the path's top over that landing, so it leaves out the energy to get away again afterwards. The binding energy is the free atom's and the empty sheet's, less that of the deepest minimum that counts, which needn't lie on the path. A height is over the sheet's middle plane, as that lies about the atom. The solid metal is hcp Co.", "empty_sheet": {"cell": "O3B35N33", "unstrained_lattice_constant_A": 2.499, "faces_are_alike": true, "widest_straight_channel_radius_to_the_nuclei_A": 1.54, "buckling_A": 0.01, "cell_moment_muB": {"r²SCAN+rVV10": 0.0, "HSE06+rVV10": 0.0, "rev-vdW-DF2": 0.0, "RPBE": 0.0}, "highest_filled_and_lowest_empty_level_from_the_upper_vacuum_eV": {"r²SCAN+rVV10": [-6.14, -0.83], "HSE06+rVV10": [-6.69, -1.02]}, "about": "This is the lowest form that was found from starts near the plain cut. One whose atoms have hopped to other sites could be lower.", "largest_move_as_the_opening_relaxed_A": 0.1}, "free_atom_moment_muB": {"r²SCAN+rVV10": 3.0, "HSE06+rVV10": 3.0, "rev-vdW-DF2": 3.0, "RPBE": 3.0}, "outcome": "In r²SCAN+rVV10 the cell's moment is 3 μB at the upper landing and 1 at the top, so the barrier assumes that the spin changes freely on the way.", "energies": {"barrier_from_above_eV": {"r²SCAN+rVV10": 2.05, "HSE06+rVV10": 2.4, "rev-vdW-DF2": 1.29, "RPBE": 1.45}, "binding_energy_eV": {"r²SCAN+rVV10": 0.95, "HSE06+rVV10": 0.45, "rev-vdW-DF2": 0.66, "RPBE": -0.02}, "top_over_the_free_atom_eV": {"r²SCAN+rVV10": 1.1, "HSE06+rVV10": 1.95, "rev-vdW-DF2": 0.63, "RPBE": 1.46}, "deepest_minimum_over_the_solid_metal_eV": {"r²SCAN+rVV10": 3.94}, "top_over_the_solid_metal_eV": {"r²SCAN+rVV10": 5.99}, "deepest_minimum_over_an_adatom_on_the_perfect_sheet_eV": {"r²SCAN+rVV10": -0.19, "HSE06+rVV10": -0.18, "rev-vdW-DF2": -0.11, "RPBE": 0.02}, "top_over_an_adatom_on_the_perfect_sheet_eV": {"r²SCAN+rVV10": 1.85, "HSE06+rVV10": 2.22, "rev-vdW-DF2": 1.19, "RPBE": 1.47}}, "agreement": {"barrier_from_above": "The 4 functionals span 1.11 eV (54% of r²SCAN+rVV10's value), and agree on the sign.", "binding_energy": "The 4 functionals span 0.97 eV (102% of r²SCAN+rVV10's value), and differ in sign.", "top_over_the_free_atom": "The 4 functionals span 1.32 eV (120% of r²SCAN+rVV10's value), and agree on the sign."}, "rates": {"about": "log₁₀ of the passages a second of an atom at the upper landing, by Arrhenius's law with an assumed, and not calculated, attempt frequency of 10¹³ per second. It leaves out getting away on the far side, and the atom's leaving by easier ways.", "at_100_C": {"r²SCAN+rVV10": -14.7, "HSE06+rVV10": -19.4, "rev-vdW-DF2": -4.4, "RPBE": -6.6, "spread_in_decades": 15.0}, "at_400_C": {"r²SCAN+rVV10": -2.3, "HSE06+rVV10": -5.0, "rev-vdW-DF2": 3.3, "RPBE": 2.1, "spread_in_decades": 8.3}}, "landing_from_above": {"height_A": 1.63, "nearest_neighbours_A": {"O": [2.25, 2.25, 2.25]}, "guest_hirshfeld_moment_muB": 2.79, "guest_bader_charge_e": 0.1, "largest_move_of_a_sheet_atom_A": 0.04, "cell_moment_muB": {"r²SCAN+rVV10": 3.0, "HSE06+rVV10": 3.0, "rev-vdW-DF2": 3.0, "RPBE": 3.0}, "highest_filled_and_lowest_empty_level_from_the_upper_vacuum_eV": {"r²SCAN+rVV10": [-3.29, -1.71], "HSE06+rVV10": [-3.46, -1.69]}}, "top_of_the_path": {"height_A": 0.2, "nearest_neighbours_A": {"O": [1.85, 1.89, 2.04], "B": [2.07, 2.1]}, "guest_hirshfeld_moment_muB": 1.19, "guest_bader_charge_e": 0.5, "largest_move_of_a_sheet_atom_A": 1.07, "cell_moment_muB": {"r²SCAN+rVV10": 1.0, "HSE06+rVV10": 1.0, "rev-vdW-DF2": 1.0, "RPBE": 1.0}, "highest_filled_and_lowest_empty_level_from_the_upper_vacuum_eV": {"r²SCAN+rVV10": [-3.02, -1.37], "HSE06+rVV10": [-3.53, -1.24]}, "energy_of_bending_the_sheet_alone_eV": 2.26}, "path": {"about": "From above to below, in r²SCAN+rVV10. Energies count from the landing from above, and the images' include the smearing's entropy.", "steps": [{"minimum_eV": 0.0, "height_A": 1.63, "nearest_neighbours_A": {"O": [2.25, 2.25, 2.25]}}, {"hop": "climbed", "top_eV": 2.05, "images_height_A": [1.63, 1.57, 1.14, 0.2, -0.58, -1.48, -1.63], "images_eV": [0.0, 0.05, 0.43, 2.05, 1.37, 0.09, 0.0], "images_cell_moment_muB": [3.0, 3.0, 3.0, 1.0, 1.0, 3.0, 3.0]}, {"minimum_eV": 0.0, "height_A": -1.63, "nearest_neighbours_A": {"O": [2.25, 2.25, 2.25]}}], "crosses_this_far_from_the_axis_A": 0.5}, "structures": {"about": "Cartesian positions in Å, from r²SCAN+rVV10, of the guest and of 24 of the sheet's atoms about its way.", "cell": [[14.996, 0.0, 0.0], [-7.498, 12.987, 0.0], [0.0, 0.0, 14.0]], "empty": ["O 1.34 -0.77 0.00", "B -1.22 2.17 0.00", "O 0.00 1.54 0.00", "N -1.25 3.62 0.00", "B 1.27 -2.14 0.00", "N 2.51 -2.89 0.00", "B 2.49 -0.03 0.00", "N 3.76 -0.73 0.00", "B 1.22 2.17 0.00", "N 2.46 1.42 0.00", "B 0.00 4.34 0.00", "N 1.25 3.62 0.00", "B 3.76 -2.17 0.00", "B 3.72 2.15 0.00", "N -3.76 -0.73 0.00", "B -3.76 -2.17 0.00", "N -2.51 -2.89 0.00", "B -2.49 -0.03 0.00", "O -1.34 -0.77 0.00", "B -3.72 2.15 0.00", "N -2.46 1.42 0.00", "B 0.00 -4.30 0.00", "B -1.27 -2.14 0.00", "N 0.00 -2.84 0.00"], "landing_from_above": ["Co 0.00 0.01 1.61", "O 1.33 -0.77 -0.03", "B -1.23 2.18 -0.01", "O 0.00 1.53 -0.04", "N -1.25 3.61 0.00", "B 1.27 -2.15 0.00", "N 2.51 -2.89 0.00", "B 2.50 -0.03 -0.01", "N 3.75 -0.73 0.00", "B 1.23 2.18 -0.01", "N 2.46 1.42 -0.03", "B 0.00 4.34 0.01", "N 1.25 3.61 0.00", "B 3.76 -2.17 0.01", "B 3.73 2.15 -0.02", "N -3.75 -0.73 0.00", "B -3.76 -2.17 0.01", "N -2.51 -2.89 0.00", "B -2.50 -0.03 -0.01", "O -1.33 -0.77 -0.02", "B -3.73 2.15 -0.01", "N -2.46 1.42 -0.03", "B 0.00 -4.31 -0.01", "B -1.27 -2.15 0.00", "N 0.00 -2.84 -0.02"], "top_of_the_path": ["Co 0.40 0.30 0.21", "O 1.54 -0.90 1.04", "B -1.22 2.23 -0.48", "O 0.00 1.73 -0.95", "N -1.26 3.63 -0.19", "B 1.33 -2.19 0.53", "N 2.52 -2.91 0.19", "B 2.47 -0.06 0.13", "N 3.74 -0.75 -0.07", "B 1.18 2.18 -0.15", "N 2.45 1.42 0.02", "B -0.01 4.35 -0.05", "N 1.23 3.62 0.04", "B 3.76 -2.18 0.02", "B 3.71 2.15 0.02", "N -3.75 -0.72 -0.13", "B -3.75 -2.16 0.00", "N -2.50 -2.88 0.14", "B -2.50 -0.01 -0.18", "O -1.33 -0.76 0.04", "B -3.73 2.15 -0.25", "N -2.45 1.42 -0.37", "B 0.01 -4.30 0.27", "B -1.26 -2.15 0.21", "N 0.01 -2.83 0.40"]}, "run_times": ["relaxation with r²SCAN+rVV10 in our DFT code (2 atoms): 4 s on 8 vCPUs (AMD EPYC).", "starting structures, relaxed by the learned potential PET-MAD-S 1.6 (71 atoms): 59 s on 4 vCPUs (AMD EPYC).", "r²SCAN+rVV10 relaxations in our DFT code, with searches for lower electronic states, 10 runs (71 to 72 atoms): 30 to 634 s each on 16 vCPUs (AMD EPYC).", "a search for resting places and paths, by the learned potential PET-MAD-S 1.6 (72 atoms): 593 s on 8 vCPUs (AMD EPYC).", "r²SCAN+rVV10 climbing elastic band in our DFT code, with a search for lower electronic states at its top (72 atoms): 1,537 s on 16 vCPUs (AMD EPYC).", "single points in our DFT code, with searches for lower electronic states, by r²SCAN+rVV10, rev-vdW-DF2, RPBE, 4 runs (1 to 72 atoms): 58 to 204 s each on 16 vCPUs (AMD EPYC).", "HSE06+rVV10 single point in our DFT code, started from r²SCAN+rVV10's, with searches for lower electronic states, 4 runs (1 to 72 atoms): 20 to 33 s each on one H200.", "single points in our DFT code, with searches for lower electronic states, by r²SCAN+rVV10 (71 atoms): 28 s on 16 vCPUs (AMD EPYC).", "r²SCAN+rVV10 relaxation of the solid metal in our DFT code (2 atoms): 16 s on 8 vCPUs (AMD EPYC)."]}